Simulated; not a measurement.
{"formula": "PbCuScS3", "space_group": "Cmcm", "property": "Bader charges", "method": {"name": "r²SCAN, with Bader's analysis of the density", "program": "our DFT code", "known_error": "In our tests on over 100 crystals, our DFT code's and VASP's mean charges of an element differed by 0.01 e in the median, and by about 0.3 e at most, in perchlorates, where our DFT code's match a calculation with all the electrons."}, "notes": ["A Bader charge is not an oxidation state: in a salt it's usually smaller, and in an alloy it also counts how the atoms share the space.", "Our own script averages the atoms' charges, and gives any maximum of the density on a bond between two like atoms of a non-metal or metalloid to those atoms.", "The values leave out spin–orbit coupling.", "The remaining notes are on the crystal's structure and ground state.", "r²SCAN puts Cu's and Ag's filled d levels too high, so such a compound's gap is typically 0.6 to 1.1 eV too narrow, and can close.", "With spin–orbit coupling a gap in r²SCAN is usually too narrow, so it needn't be nearer the real one than the gap without."], "values": {"mean_charges_e": {"Pb": 1.17, "Cu": 0.44, "Sc": 1.85, "S": -1.15}, "mean_basin_volumes_Å3": {"Pb": 22.8, "Cu": 12.2, "Sc": 10.2, "S": 24.9}}, "structure": {"cell": {"a": 3.802, "b": 12.921, "c": 9.754}, "sites": [["Pb", "4c", 0, 0.25, 0.25], ["Cu", "4c", 0, 0.5322, 0.25], ["Sc", "4a", 0, 0, 0], ["S", "4c", 0, 0.9276, 0.25], ["S", "8f", 0, 0.3674, 0.5572]], "relaxed_in": "r²SCAN", "starting_structure": "a calculated one, made by putting other elements into a structure from the Materials Project or the Crystallography Open Database and relaxing it with the learned potential PET-OMat"}, "ground_state": {"method": "r²SCAN", "program": "our DFT code", "energy_above_hull_meV_per_atom": 0, "magnetic_order": "none"}, "run_times": {"this_property": ["Our DFT code, r²SCAN single point with Bader charges (12 atoms, 160 k-points): 32 s on 4 vCPUs (Intel Xeon)."]}}